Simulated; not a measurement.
{"formula": "Pb3(SeO3)2I2", "space_group": "C2/c", "property": "spin–orbit splittings at the band edges", "method": {"name": "r²SCAN with spin–orbit coupling", "program": "dft", "known_error": "In our tests on 11 semiconductors with no atom heavier than tellurium, r²SCAN's split-off energies were typically 5% under the measured ones (in Carrier and Wei, arXiv:cond-mat/0403409), while its gaps are usually too narrow, and its spin splittings have had only one test against measurement (Sakano et al., arXiv:1205.3005)."}, "notes": ["The bands, and so the gap, were made self-consistent with spin–orbit coupling, with no atom moved.", "The crystal has an inversion, which with time reversal keeps every level twofold, so no band's spins are split.", "Coordinates of k are in the reciprocal axes of the conventional cell.", "The remaining notes are on the crystal's structure and ground state.", "The gap in r²SCAN is typically 20 to 30% too narrow, by our tests.", "With spin–orbit coupling a gap in r²SCAN is usually too narrow, so it needn't be nearer the real one than the gap without."], "caution": "The crystal's structure or ground state is in some doubt; see the notes after the results.", "values": {"r²SCAN_gap_without_the_coupling_eV": 3.16, "r²SCAN_gap_with_the_coupling_eV": 2.65, "valence_top_at": "Γ", "conduction_bottom_at": "zone-boundary point k = (1, 0, 0)", "valence_spin_splitting_meV": 0, "valence_spin_splitting_coefficient_α_eV_Å": 0, "conduction_spin_splitting_meV": 0, "conduction_spin_splitting_coefficient_α_eV_Å": 0}, "structure": {"cell": {"a": 13.522, "b": 5.794, "c": 14.618, "beta": 93.76}, "sites": [["Pb", "4e", 0, 0.0772, 0.25], ["Pb", "8f", 0.2056, 0.4758, 0.8455], ["Se", "8f", 0.1018, 0.491, 0.6313], ["I", "8f", 0.1403, 0.0109, 0.946], ["O", "8f", 0.0171, 0.4515, 0.3501], ["O", "8f", 0.1368, 0.2683, 0.7043], ["O", "8f", 0.1555, 0.2853, 0.1978]], "relaxed_in": "r²SCAN", "starting_structure": "a calculated one from the Materials Project"}, "ground_state": {"method": "r²SCAN", "program": "dft", "energy_above_hull_meV_per_atom": 0, "magnetic_order": "none"}, "notes_on_the_results": {"notes": ["Without the coupling, neither edge is a threefold level that lies clear of the other bands, so no split-off energy is given.", "The remaining notes are on the crystal's structure and ground state.", "The ground state's band edges weren't searched for again with spin–orbit coupling, so its gap with that may be too wide."]}, "run_times": {"this_property": ["r²SCAN+SOC single point with band energies (26 atoms, 16 k-points, with a search for the band edges over many further k-points): 28 s on 16 vCPUs (AMD EPYC)."]}}